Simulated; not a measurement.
{"formula": "KYGeS3", "space_group": "P2_1/m", "property": "refractive index and optical absorption", "method": {"name": "r²SCAN+rVV10 by independent particles, moved to HSE06's gap, without excitons, local fields, phonons or spin–orbit coupling", "program": "dft", "known_error": "In our tests on 54 crystals with direct gaps over 1.2 eV, it missed the refractive index measured below the gap by 3% on average, while Abbe numbers were about a quarter too high, and absorption near the edge was often only half the measured."}, "notes": ["The onsets share the error of HSE06's gap. In our tests on 150 semiconductors to which it gave 1 to 4 eV, HSE06 missed the measured gap by 0.3 eV on average, and was up to about 1 eV too narrow in ionic ones.", "The remaining notes are on the crystal's structure and ground state.", "The gap in r²SCAN+rVV10 is typically 20 to 30% too narrow, by our tests."], "caution": "Some of these results are doubtful; see the notes after them.", "structure": {"cell": {"a": 8.109, "b": 3.867, "c": 10.561, "beta": 107.65}, "sites": [["K", "2e", 0.2385, 0.25, 0.2801], ["Y", "2e", 0.6418, 0.25, 0.154], ["Ge", "2e", 0.1331, 0.25, 0.5598], ["S", "2e", 0.1037, 0.25, 0.771], ["S", "2e", 0.6024, 0.25, 0.8913], ["S", "2e", 0.6655, 0.25, 0.4205]], "relaxed_in": "r²SCAN+rVV10", "starting_structure": "a calculated one from the Open Quantum Materials Database"}, "values": {"refractive_index_at_long_wavelengths": 2.47, "electronic_permittivity": 6.09, "refractive_index_at_589_nm": 2.75, "refractive_index_at_589_nm_by_polarisation": {"at 26° from c": 2.36, "at 44° from a": 2.59, "along b": 3.25}, "birefringence_at_long_wavelengths": 0.453, "birefringence_at_589_nm": 0.886, "abbe_number": null, "onset_of_direct_absorption_at_1_per_μm_eV": 1.87, "onset_above_band_gap_eV": 0.14, "onset_of_direct_absorption_at_10_per_μm_eV": 2.63, "direct_absorption_at_589_nm_per_μm": 4.2, "efficiency_of_an_ideal_solar_cell_0.5_μm_thick_by_direct_absorption_percent": 22.6}, "ground_state": {"method": "r²SCAN+rVV10", "program": "dft", "energy_above_hull_meV_per_atom": 62, "magnetic_order": "none"}, "notes_on_the_results": {"notes": ["Every transition is moved up by 0.38 eV, which makes the least direct gap 1.84 eV, as in HSE06. The band gap in HSE06 is 1.72 eV, and without phonons nothing is absorbed between the two.", "The transition across r²SCAN+rVV10's least direct gap, at Γ, is weak: its Kane energy 2|p|²/m is 0.44 eV, as a mean over polarisations. The first transition at that point whose mean Kane energy is 1 eV or more lies 1.28 eV higher.", "Some polarisation reaches 1 per μm at 1.84 eV, and at 3.01 eV all of them do, a spread of 1.17 eV. The first polarisation lies at 31° from a and the last at 6° from c, 82° apart.", "Up to 9 eV, the mean ε₂, smoothed by 0.1 eV, has 5 peaks, of which the lowest in energy and the most prominent are 0.97 at 2.1 eV, 5.7 at 2.8 eV, 7.0 at 4.7 eV and 7.7 at 7.2 eV.", "Light of 589 nm lies above the direct gap, so the index there is the real part of a complex one, which we haven't tested and which can change fast with the wavelength. The mean index rises by 0.3629 from 656 to 486 nm, for an Abbe number of 4.8, which doesn't count, since the crystal absorbs at or near those wavelengths.", "Sunlight (AM1.5G) offers 21.8 mA/cm² above the band gap of 1.72 eV, of which a film 500 nm thick on a mirror, with no reflection at its front, absorbs 17.3 by direct transitions. With only the radiative loss of a perfect absorber with that gap, a film's efficiency would be 22.6%."]}, "run_times": {"this_property": ["HSE06 single point with band energies (12 atoms, 48 k-points, bands at 3 k-points): 16 s on 16 vCPUs (AMD EPYC).", "r²SCAN+rVV10 single point with independent-particle optics (12 atoms, 60 k-points, 30-point k-mesh for the optics, 120 bands, k·p interpolation between the k-points): 90 s on 4 vCPUs (Intel Xeon).", "r²SCAN+rVV10 single point with independent-particle optics (12 atoms, 60 k-points, 1 k-point for the optics, 29 empty bands): 24 s on 4 vCPUs (AMD EPYC).", "Together these used 12 vCPU-minutes."]}}